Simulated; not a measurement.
{"formula": "CsSrNbS4", "space_group": "P2_1/m", "property": "band gap under pressure", "method": {"name": "r²SCAN+rVV10, from cells of slightly less and more volume with the shape and atoms relaxed, at 0 K", "program": "dft", "known_error": "In our tests of r²SCAN on nine mostly stiff crystals without moments, the gap's dE/d ln V was on average 1.0 eV from the measured one and its dE/dP 7 meV per GPa, though a soft crystal's error per GPa can be many times that."}, "notes": ["The remaining notes are on the crystal's structure and ground state.", "The gap in r²SCAN+rVV10 is typically 20 to 30% too narrow, by our tests."], "caution": "Some of these results are doubtful; see the notes after them.", "values": {"gap_slope_with_pressure_meV_per_GPa": -57.4, "gap_slope_with_log_volume_eV": 1.08, "least_direct_gap_slope_with_log_volume_eV": 0.47, "hydrostatic_bulk_modulus_GPa": 18.8}, "structure": {"cell": {"a": 6.951, "b": 6.942, "c": 9.458, "beta": 108.31}, "sites": [["Cs", "2e", 0.2207, 0.25, 0.4348], ["Sr", "2e", 0.2694, 0.25, 0.9519], ["Nb", "2e", 0.7093, 0.25, 0.8229], ["S", "2e", 0.9058, 0.25, 0.0644], ["S", "2e", 0.9064, 0.25, 0.6709], ["S", "4f", 0.5047, 0.0068, 0.217]], "relaxed_in": "r²SCAN+rVV10", "starting_structure": "a calculated one from the Alexandria database"}, "ground_state": {"method": "r²SCAN+rVV10", "program": "dft", "energy_above_hull_meV_per_atom": 0, "band_gap_eV": 2.49, "magnetic_order": "none"}, "notes_on_the_results": {"notes": ["With 2% less and more volume (steps of 0.02 in ln V), and the shape and atoms relaxed, the pressure changes by +0.39 and −0.36 GPa, which is a bulk modulus of 18.8 GPa. Each 1% of volume changes a by 0.41%, b by 0.32% and c by 0.16%, and the angles too.", "The r²SCAN+rVV10 gap changes by −22 meV when squeezed and by +21 meV when stretched, so dE/d ln V is 1.08 eV and dE/dP is −57.4 meV per GPa.", "The least direct gap changes by −9 meV when squeezed and by +9 meV when stretched, so its dE/d ln V is 0.47 eV and its dE/dP is −24.8 meV per GPa.", "In this method a strain lowers the structure's energy, so it is mechanically unstable, and these results are for it with its symmetry kept.", "A slope of under 1 eV in the volume is within the method's error, so even its sign is unsure."]}, "run_times": {"this_property": ["r²SCAN+rVV10 relaxation in a fixed cell, 9 runs (14 atoms, 90 k-points): from 9 s (1 step) to 41 s (5 steps) on 16 vCPUs (Intel Xeon), summing to 3.8 min.", "r²SCAN+rVV10 single point with band energies, 3 runs (14 atoms, 24 k-points): from 10 s (bands at 58 k-points) to 15 s (bands at 38 k-points) on 16 vCPUs (Intel Xeon), summing to 35 s.", "Together these used 70 vCPU-minutes."]}}